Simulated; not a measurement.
{"reaction": "[VOF₄(H₂O)]⁻ + e⁻ ⇌ [VOF₄(H₂O)]²⁻", "what": "Reduction of V(V) with 4 × fluoride, at a net charge of −1, to V(IV), with no proton", "ligand": {"name": "fluoride", "as_a_neutral_molecule": "HF", "SMILES_without_its_movable_protons,_and_with_its_donors_numbered": "[F-:1]"}, "about": "An equilibrium in water at 25 °C and infinite dilution, of the sort that decides what wet etches, cleans and polishes dissolve and keep in solution. A complex here has one central atom, and is given in its lowest form found, with whatever number of bound waters that has. Ions and ligands are crossed to fill series, so many of these species would really precipitate, polymerise or react further, or form too slowly to be seen, and none of that is considered.", "series": ["Reduction of M(V) with 4 × fluoride, at a net charge of −1, to M(IV), with no proton", "Reduction of V(V) with 4 × L, at a net charge of −1, to V(IV), with no proton", "Reduction of V(V) with n × fluoride, at a net charge of −1, to V(IV), with no proton", "Reduction of V(V) with 4 × fluoride, at a net charge of q, to V(IV), with no proton"], "method": {"solvent": "There are two models of the water, both inside a continuum. The fuller one gives each solute 12 explicit outer waters, beyond any that are bound to its centre. The other has no outer waters. The continuum has no hydrogen bonds, and hydrates small or highly charged ions too weakly, so without outer waters a reaction that neutralises charge is often too favourable by many powers of ten.", "structures": "The learned potential OrbMol-v2, with a cheap continuum and corrections from DFT, searched the number of bound waters, the donors, the protons' places, the shape and the conformation. The lowest forms were then relaxed in B3LYP-D4 by PySCF, in C-PCM water with SMD's radii, with def2-SVP on H to F, def2-TZVP on heavier atoms (less the main groups' f functions), and diffuse functions on N, chalcogens and halogens. They were ranked by their free energy in ωB97M-V, the main method, less 8 kJ/mol for each bound water, which is our estimate of its gain from outer waters. The lowest was given outer waters, as were any close second and any likely form with one or two more bound waters, which may last only among outer ones. The lowest of those was then taken, by that method and the potential's vibrations, or by DFT's own where those were in doubt. It's used in every method. The model with no outer waters uses the form from which that cluster was begun, which needn't be its own lowest. Except under its clusters, a species is described below as it is with no outer waters.", "outer_waters": "The learned potential searched about 250 arrangements of the outer waters on that form, and B3LYP-D4 relaxed the whole of the likeliest cluster in which the solute keeps its protons and ligands. Its vibrations are from one-sided differences of DFT's forces, less the potential's estimate of their anharmonic error. A solute X has the chemical potential of X(H₂O)₁₂, less that of (H₂O)₁₂ at a twelfth of the liquid's concentration. One minimum so stands for the liquid's many arrangements. Bound waters may come off as it relaxes, which leaves more than 12 outer ones, and those further ones are subtracted at water's own chemical potential. The solute's conformation isn't searched again among the waters, so it may keep an inner hydrogen bond that they would really open. A free ligand, or an ion with only water's ligands, usually has the mean of two or three independent searches. Any CCSD(T) value with outer waters is ωB97M-V's, plus what CCSD(T) changes in the reaction without them, in which each proton is for this counted as H₃O⁺ less H₂O. There is none if a species has another form among the waters.", "free_energies": "All methods share the terms for nuclear motion: a rigid rotor with B3LYP-D4's unscaled harmonic vibrations, from differences of its forces, with Grimme's free-rotor entropy for modes under about 100 cm⁻¹. Small imaginary wavenumbers, which waters' nearly free turns often give, count as real. The terms include the spin's multiplicity and the symmetry number, which for a complex and its clusters is that of its donors on the nearest ideal polyhedron, halved if it's chiral and its ligand isn't. A linear complex has the whole molecule's, if that is larger. Other forms, conformers and orbital degeneracy aren't counted. Solutes are at 1 mol/L, and water is the pure liquid.", "stand_ins": "So it searched again, with a closed-shell element standing in for the centre, for the forms and outer waters of [VOF₄(H₂O)]⁻, and for the forms and outer waters of [VOF₄]²⁻. DFT relaxed both results with the real element, and the second was taken if it was clearly lower or a new form.", "energies": "Final energies are single points by PySCF, in the def2-TZVPD basis with density fitting, in SMD's continuum of water at 25 °C, with SMD18's radii for Br and I and at least 2 Å for each metal. Elements past Kr have def2's scalar-relativistic core potentials, and there is no other relativity, no spin–orbit coupling and no counterpoise correction. The second continuum is C-PCM, with 1.2 times the van der Waals radii (1.32 Å for H, and at least 2.4 Å for metals) and no surface tensions. The values in a vacuum are on the same structures. There most ions with two or more negative charges don't bind their last electrons, which only the basis holds in. Open shells are unrestricted. Several fillings of the centre's open shell were tried where its levels lie close.", "water": "With outer waters, a water molecule's chemical potential is the step from (H₂O)₁₂ to (H₂O)₁₃, by the means of about 16 searches of each. Without them, it's that of one molecule in the continuum, at 55.34 mol/L.", "protons": "With outer waters, the proton's chemical potential is calculated, as the step from (H₂O)₁₂ to H⁺(H₂O)₁₂. Without them it isn't calculated: its hydration free energy is −1112.5 kJ/mol, which Tissandier and colleagues derived from measurements (as given by Kelly, Cramer and Truhlar, J. Phys. Chem. B 111, 408).", "electrons": "The electron is at the standard hydrogen electrode, with H₂ gas at 1 bar calculated in the same method.", "properties": "Charges, spins and Wiberg's bond orders are of ωB97M-V's orbitals in SMD, in intrinsic atomic orbitals that are built on the free atoms' Hartree–Fock orbitals. The frontier levels are that calculation's too, where the lowest empty one is often a diffuse state, and the dipole is about the centre of mass.", "tests": "Of 464 species that were searched again with twice the starts, 13 came out over 14 kJ/mol lower with outer waters, which is 2.5 powers of ten in a constant, and 13 as much higher. The largest fall was 25 kJ/mol. Of 925 searches of outer waters on ions that had several, 1 ended over 25 kJ/mol above their middle one, or the lower of two. Such a stray is left out, but wouldn't be noticed in a complex with a ligand, which nearly always has only one. In 189 reactions with no outer waters, ωB97M-V/def2-QZVPPD was 2.9 kJ/mol from the main method on average (4.2% of their free energies' mean size). In 189 reactions with no outer waters, ωB97M-V by Psi4 was 0.9 kJ/mol from the main method on average (1.3% of their free energies' mean size).", "runs": "The runs below include those on rival forms, whose warnings needn't apply to the forms that are used."}, "results": [{"model": "with 12 outer waters", "equation": "[VOF₄(H₂O)]⁻ + e⁻ ⇌ [VOF₄(H₂O)]²⁻", "known_error": "Against 76 potentials that were measured, or follow from measured constants, ωB97M-V's values with 12 outer waters were 0.20 V off on average (34% of their mean size), with a mean error of +0.12. The other methods' average misses were: PBE0-D3(BJ) 0.19, r²SCAN-D4 0.31, CCSD(T) 0.08 (on 12). Between like-charged cases that differ only in the ion or the ligand, the 104 changes were off by 35% of their measured mean size, and 96% of the 83 of 0.2 V or more had the right sign. Within one oxidation state, the 46 changes were off by 14% of their measured mean size, and 100% of the 35 of 0.2 V or more had the right sign. The check of ωB97M-V, whose marks were 0.3 V, 50% and 85%, was passed. For the 4 with this case's charges, the mean error was +0.44. Too few have this ion or this ligand to give an error for those.", "scatter": "Independent searches of one solute's outer waters scatter by about 6 kJ/mol, which here is a standard deviation of about 0.08 in the value.", "standard potential against the hydrogen electrode, in V": {"ωB97M-V": 1.18, "PBE0-D3(BJ)": 1.02, "r²SCAN-D4": 0.48}, "agreement": "The 3 methods agree in sign, and span 0.70, or 59% of ωB97M-V's value. They share the structures and the model of the water, whose errors aren't in that spread."}, {"model": "with no outer waters", "equation": "[VOF₄(H₂O)]⁻ + e⁻ ⇌ [VOF₄]²⁻ + H₂O", "known_error": "Against 76 potentials that were measured, or follow from measured constants, ωB97M-V's values with no outer waters were 0.47 V off on average (83% of their mean size), with a mean error of +0.43. The other methods' average misses were: PBE0-D3(BJ) 0.36, r²SCAN-D4 0.27, LC-ωPBE-D3(BJ) 0.44, CCSD(T) 0.29 (on 12). Between like-charged cases that differ only in the ion or the ligand, the 104 changes were off by 29% of their measured mean size, and 99% of the 83 of 0.2 V or more had the right sign. Within one oxidation state, the 46 changes were off by 18% of their measured mean size, and 100% of the 35 of 0.2 V or more had the right sign. The check of ωB97M-V, whose marks were 0.3 V, 50% and 85%, was missed. For the 4 with this case's charges, the mean error was +0.18. Too few have this ion or this ligand to give an error for those.", "standard potential against the hydrogen electrode, in V": {"ωB97M-V": 0.82, "PBE0-D3(BJ)": 0.53, "r²SCAN-D4": -0.11, "LC-ωPBE-D3(BJ)": 0.69}, "agreement": "The 4 methods differ in sign, and span 0.93, or 113% of ωB97M-V's value. They share the structures and the model of the water, whose errors aren't in that spread.", "in_another_continuum": {"ωB97M-V in C-PCM": 0.7}}], "free_energy's_parts_kJ_per_mol, with H₂ as the reductant": {"ωB97M-V energy in a vacuum": 1739.0, "ωB97M-V SMD solvation": -655.3, "the protons' cited hydration": -1112.5, "B3LYP-D4 nuclear motion, with spin and symmetry": -50.6, "total with no outer waters": -79.4, "ωB97M-V change to the model with outer waters": -34.9, "total with 12 outer waters": -114.3}, "species": [{"species": "[VOF₄(H₂O)]⁻", "spin": "singlet", "coordination_number": 6, "shape": "distorted octahedral", "opposite_each_other": ["F and F", "F and F", "H₂O and O"], "bonds_to_the_centre": [{"donor": "F", "B3LYP-D4_lengths_Å": [1.82, 1.82, 1.823, 1.824], "ωB97M-V_bond_orders": [0.64, 0.64, 0.63, 0.63]}, {"donor": "O", "B3LYP-D4_lengths_Å": [1.573], "ωB97M-V_bond_orders": [2.07]}, {"donor": "H₂O", "B3LYP-D4_lengths_Å": [2.501], "ωB97M-V_bond_orders": [0.1]}], "ωB97M-V_charges_e": {"V": 1.63, "F, on average": -0.56, "O": -0.43, "H₂O": 0.06}, "most_positive_proton": {"on": "O", "ωB97M-V_charge_e": 0.418, "B3LYP-D4_bond_length_Å": 0.97}, "ωB97M-V_levels_eV": {"highest filled": -11.733, "lowest empty": -0.947}, "ωB97M-V_dipole_D": 4.5, "ωB97M-V_SMD_solvation_energy_kJ_per_mol": -257.7, "B3LYP-D4_zero_point_energy_kJ_per_mol": 93.6, "symmetry_number": 4, "searched": {"relaxations by the learned potential": 704, "constitutions ranked by DFT": 14, "forms that DFT began to relax": 12}, "other_forms": [{"form": "[VOF₄]⁻", "spin": "singlet", "shape": "square pyramidal", "donors": {"F": 4, "O": 1}, "free_energy_above_it_with_no_outer_waters_kJ_per_mol": {"ωB97M-V": -6.5, "PBE0-D3(BJ)": -11.9, "r²SCAN-D4": -4.6, "LC-ωPBE-D3(BJ)": -12.1}}], "B3LYP-D4_harmonic_wavenumbers_cm⁻¹": "84 123 136 143 174 232 242 290 316 326 329 377 430 464 575 577 594 1053 1583 3766 3841", "B3LYP-D4_atoms_Å": "V 0.000 0.000 0.000; F 0.094 -1.542 -0.968; F -1.793 0.018 -0.329; F -0.109 1.792 0.296; F 1.777 0.227 -0.323; O 0.029 -0.557 1.471; O -0.040 0.884 -2.340; H -0.918 1.239 -2.551; H 0.072 0.142 -2.955", "its_clusters_with_outer_waters": [{"hydrogen_bonds_given_to_the_outer_waters": 2, "hydrogen_bonds_taken_from_them": 6, "ωB97M-V_charge_on_them_e": -0.1, "B3LYP-D4_bonds_to_the_centre_Å": {"F": [1.821, 1.826, 1.832, 1.849], "O": [1.568], "H₂O": [2.366]}, "ωB97M-V_chemical_potential_less_that_with_no_outer_waters_kJ_per_mol": 4.5}], "the_first_cluster's_B3LYP-D4_atoms_Å": "V 0.000 0.000 0.000; F 0.687 -1.208 -1.176; F -1.454 -1.083 0.214; F -0.998 1.396 0.689; F 1.131 1.250 -0.718; O 0.811 -0.378 1.288; O -1.274 0.629 -1.892; H -1.268 1.600 -2.096; H -1.000 0.204 -2.739; O 0.921 3.784 -3.829; H 0.855 3.987 -4.774; H 1.238 2.845 -3.785; O -3.841 2.676 -3.919; H -2.943 2.920 -3.581; H -3.689 2.310 -4.803; O -0.139 4.096 0.856; H -0.938 4.449 0.412; H -0.284 3.133 0.833; O -2.666 -2.950 -1.516; H -3.463 -2.543 -1.933; H -2.332 -2.278 -0.893; O -0.407 -2.954 -3.081; H -1.275 -3.012 -2.608; H 0.173 -2.553 -2.408; O -3.625 2.297 0.335; H -2.749 1.922 0.553; H -3.903 1.779 -0.456; O -0.433 -0.506 -4.256; H -1.014 -0.423 -5.027; H -0.467 -1.459 -3.978; O -1.484 3.225 -2.651; H -0.647 3.553 -3.060; H -1.754 3.858 -1.947; O 1.690 1.178 -3.468; H 0.996 0.583 -3.828; H 1.542 1.156 -2.503; O -2.525 4.634 -0.526; H -3.142 5.378 -0.596; H -3.054 3.857 -0.206; O -4.892 -1.753 -2.650; H -4.643 -0.813 -2.453; H -4.867 -1.822 -3.617; O -4.031 0.733 -1.954; H -4.099 1.388 -2.689; H -3.059 0.559 -1.904"}, {"species": "[VOF₄]²⁻", "spin": "doublet", "spins_tried": ["doublet"], "ωB97M-V_⟨S²⟩": 0.759, "coordination_number": 5, "shape": "distorted square pyramidal", "bonds_to_the_centre": [{"donor": "F", "B3LYP-D4_lengths_Å": [1.904, 1.905, 1.907, 1.908], "ωB97M-V_bond_orders": [0.47, 0.47, 0.47, 0.47]}, {"donor": "O", "B3LYP-D4_lengths_Å": [1.615], "ωB97M-V_bond_orders": [1.85]}], "ωB97M-V_charges_e": {"V": 1.53, "F, on average": -0.7, "O": -0.73}, "ωB97M-V_spin_on_the_centre": 1.04, "ωB97M-V_levels_eV": {"highest filled": -8.587, "lowest empty": 1.032}, "ωB97M-V_dipole_D": 0.42, "ωB97M-V_SMD_solvation_energy_kJ_per_mol": -882.2, "B3LYP-D4_zero_point_energy_kJ_per_mol": 27.1, "symmetry_number": 4, "searched": {"relaxations by the learned potential": 352, "constitutions ranked by DFT": 6, "forms that DFT began to relax": 15}, "B3LYP-D4_harmonic_wavenumbers_cm⁻¹": "53 216 222 234 284 295 298 404 508 512 517 980", "B3LYP-D4_atoms_Å": "V 0.000 0.000 0.000; F -0.275 -1.776 -0.638; F -0.787 1.649 0.547; F -0.489 0.538 -1.760; F -0.631 -0.671 1.667; O 1.598 0.191 0.134", "forms_compared_with_outer_waters": {"about": "Each is from its own search, and as DFT left it. Their free energies are by ωB97M-V and the learned potential's vibrations, and are unsure by about 10 kJ/mol. ", "forms": [{"form": "[VOF₄(H₂O)]²⁻", "spin": "doublet", "shape": "octahedral", "donors": {"F": 4, "O": 1, "H₂O": 1}, "free_energy_kJ_per_mol": 0}, {"form": "[VOF₄]²⁻", "spin": "doublet", "shape": "trigonal bipyramidal", "donors": {"F": 4, "O": 1}, "free_energy_kJ_per_mol": 5}]}, "its_clusters_with_outer_waters": [{"its_form_in_this_cluster": {"form": "[VOF₄(H₂O)]²⁻", "spin": "doublet", "shape": "octahedral", "donors": {"F": 4, "O": 1, "H₂O": 1}}, "hydrogen_bonds_given_to_the_outer_waters": 2, "hydrogen_bonds_taken_from_them": 9, "ωB97M-V_charge_on_them_e": -0.41, "B3LYP-D4_bonds_to_the_centre_Å": {"F": [1.939, 1.943, 1.944, 1.944], "O": [1.6], "H₂O": [2.433]}, "ωB97M-V_chemical_potential_less_that_with_no_outer_waters_kJ_per_mol": -46.5}], "the_first_cluster's_B3LYP-D4_atoms_Å": "V 0.000 0.000 0.000; F 0.900 0.565 -1.628; F -1.098 0.089 1.602; F 1.441 0.841 0.995; F -1.612 -0.190 -1.062; O 0.473 -1.526 0.073; O -0.750 2.313 -0.089; H -0.570 2.667 -0.989; H -0.322 2.952 0.536; O -2.335 3.954 2.864; H -2.916 4.589 3.309; H -2.838 3.614 2.082; O -1.169 1.580 3.864; H -1.167 1.032 3.048; H -1.623 2.410 3.601; O -4.288 -0.592 -0.899; H -4.578 0.279 -1.244; H -3.310 -0.552 -0.984; O -3.795 0.226 1.731; H -4.100 -0.155 0.877; H -2.822 0.084 1.714; O 0.206 4.163 1.706; H -0.657 4.242 2.168; H 0.745 3.594 2.303; O -3.364 2.730 0.637; H -3.599 1.876 1.079; H -2.440 2.575 0.314; O -2.381 1.295 -3.187; H -3.204 1.682 -2.819; H -2.064 0.713 -2.460; O 1.479 2.238 3.287; H 1.536 1.676 2.481; H 0.592 2.011 3.650; O -4.632 2.111 -1.720; H -5.403 2.663 -1.919; H -4.251 2.461 -0.875; O -0.124 2.835 -2.756; H 0.436 2.068 -2.518; H -0.969 2.407 -3.035; O 3.945 0.180 0.287; H 4.519 0.807 0.749; H 3.031 0.441 0.546; O 0.198 -0.577 -3.980; H 0.452 -0.191 -3.112; H -0.654 -0.160 -4.179"}], "run_times": ["a search by a learned potential (OrbMol-v2, with a cheap continuum), with single points by B3LYP-D4 in C-PCM water in PySCF, 2 runs (3 to 9 atoms): 18 to 71 s each on 8 vCPUs (AMD EPYC).", "relaxation of the likeliest forms by B3LYP-D4 in C-PCM water, in PySCF, 4 runs (3 to 9 atoms): 17 to 219 s each on 4 vCPUs (AMD EPYC).", "a search by a learned potential (OrbMol-v2, with a cheap continuum), with single points and forces by B3LYP-D4 in C-PCM water in PySCF, 2 runs (9 to 12 atoms): 123 to 134 s each on 8 vCPUs (AMD EPYC).", "a search by a learned potential (OrbMol-v2, with a cheap continuum and a closed-shell stand-in for the centre), with single points by B3LYP-D4 in C-PCM water in PySCF (9 atoms): 56 s on 8 vCPUs (Intel Xeon).", "a search by a learned potential (OrbMol-v2, with a cheap continuum and a closed-shell stand-in for the centre), with single points and forces by B3LYP-D4 in C-PCM water in PySCF, 2 runs (9 to 12 atoms): 89 to 109 s each on 8 vCPUs (AMD EPYC, Intel Xeon).", "vibrations by B3LYP-D4 in C-PCM water, in PySCF, 6 runs (2 to 9 atoms): 5 to 163 s each on 4 vCPUs (AMD EPYC).", "def2-TZVPD single points in PySCF, in four functionals in SMD water, and in ωB97M-V also in C-PCM and a vacuum, 9 runs (2 to 9 atoms): 5 to 285 s each on 4 vCPUs (AMD EPYC, Intel Xeon).", "relaxation of the likeliest forms by B3LYP-D4 in C-PCM water, in PySCF, 3 runs (9 atoms): 136 to 342 s each on 8 vCPUs (AMD EPYC, Intel Xeon).", "a search for forms with more bound waters by a learned potential (OrbMol-v2, with a cheap continuum), with single points by B3LYP-D4 in C-PCM water in PySCF, 2 runs (9 to 12 atoms): 25 to 43 s each on 8 vCPUs (AMD EPYC).", "a search of outer waters by a learned potential (OrbMol-v2, with a cheap continuum), 4 runs (42 to 45 atoms): 446 to 894 s each on 32 vCPUs (AMD EPYC, Intel Xeon).", "relaxation with outer waters by B3LYP-D4 in C-PCM water, in PySCF, 8 runs (42 to 45 atoms): 739 to 1,800 s each on 16 vCPUs (AMD EPYC, Intel Xeon).", "a search of outer waters by a learned potential (OrbMol-v2, with a cheap continuum), with a closed-shell stand-in for the centre, 4 runs (42 to 45 atoms): 503 to 2,033 s each on 32 vCPUs (AMD EPYC, Intel Xeon).", "def2-TZVPD single points in PySCF, in three functionals in SMD water, 4 runs (42 to 45 atoms): 974 to 1,406 s each on 16 vCPUs (AMD EPYC, Intel Xeon).", "vibrations with outer waters by B3LYP-D4 in C-PCM water, in PySCF, 4 runs (45 atoms): 1,147 to 1,750 s each on 32 vCPUs (AMD EPYC, Intel Xeon).", "relaxation by B3LYP-D4 in C-PCM water, in PySCF (2 atoms): 17 s on 4 vCPUs (AMD EPYC)."]}